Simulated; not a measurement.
{"material": "amorphous Ta₅₀Bi₃₀Ti₁₂Nb₈ oxide", "nominal_atomic_percent": {"Bi": 9.55, "Nb": 2.55, "O": 68.15, "Ta": 15.92, "Ti": 3.82}, "how_its_cells_were_made": "The learned potential PET-MAD-S 1.6 cooled 6 melts of about 100 atoms (starting temperature 4000 to 4300 K) at 89 to 95 K/ps, with its pressure corrected to DFT's, to 45% of their starting temperature, and then to 300 K in a few ps. VASP, in r²SCAN+rVV10 without spin, then relaxed each glass's atoms and volume at 0 K. Springs kept the hot anions from pairing. So fast a quench leaves more disorder than a real glass has, and the composition may really crystallise or unmix.", "cell": "Number 3 of 6. One cell's values scatter about the glass's.", "atoms_in_the_cell": {"Bi": 10, "Nb": 2, "O": 68, "Ta": 16, "Ti": 4}, "structure": {"method": "A learned potential's quench, last relaxed in r²SCAN+rVV10 by our DFT code.", "cubic_cell_side_angstrom": 11.288, "positions_angstrom": {"Bi": [[5.38, 8.42, 6.28], [8.19, 1.76, 4.3], [9.37, 5.32, 2.47], [6.46, 5.77, 0.17], [3.09, 9.8, 3.18], [1.3, 1.07, 6.24], [7.12, 0.57, 7.3], [3.07, 3.22, 2.57], [2.52, 6.37, 7.82], [5.63, 0.44, 0.03]], "Nb": [[11.1, 9.76, 8.48], [11.08, 2.23, 2.03]], "O": [[9.74, 7.7, 0.04], [5.43, 10.41, 7.01], [3.86, 2.55, 10.41], [7.69, 8.81, 7.25], [7.85, 9.31, 1.89], [1.03, 6.52, 0.58], [7.72, 4.95, 3.89], [9.71, 7.47, 5.83], [5.53, 7.48, 8.48], [0.9, 3.2, 9.65], [2.92, 7.56, 2.67], [10.95, 2.34, 7.42], [4.74, 5.78, 1.34], [6.75, 2.3, 10.94], [8.37, 11.07, 5.47], [2.72, 1.76, 8.37], [7.84, 4.33, 0.98], [3.27, 4.83, 8.99], [9.37, 3.16, 2.66], [9.76, 10.06, 9.76], [3.25, 0.02, 10.08], [3.87, 6.18, 6.15], [1.19, 10.92, 7.87], [5.4, 6.75, 4.04], [0.84, 10.75, 4.83], [9.72, 9.3, 3.99], [1.49, 2.5, 0.63], [1.29, 6.84, 5.33], [7.76, 11.27, 0.06], [2.94, 5.07, 3.62], [0.81, 0.48, 2.02], [9.85, 1.82, 0.49], [7.26, 1.52, 2.36], [1.04, 3.01, 3.16], [6.85, 5.53, 6.52], [3.27, 1.78, 4.25], [9.1, 3.64, 9.13], [3.5, 8.6, 4.99], [0.96, 9.29, 2.5], [3.41, 0.45, 6.34], [5.1, 9.44, 11.05], [1.02, 9.0, 10.5], [7.7, 2.83, 6.84], [3.77, 3.48, 6.73], [10.3, 10.14, 1.21], [3.29, 7.34, 10.8], [5.18, 1.71, 7.6], [10.14, 9.86, 6.96], [5.65, 0.08, 9.28], [10.95, 4.19, 1.13], [5.14, 9.26, 2.57], [10.56, 5.13, 4.32], [0.77, 0.32, 10.62], [6.16, 1.14, 5.31], [6.05, 4.04, 8.79], [0.01, 7.85, 8.52], [8.06, 6.13, 8.92], [7.48, 8.58, 10.44], [10.09, 0.92, 3.33], [7.2, 6.79, 1.83], [2.71, 10.0, 0.88], [9.63, 4.91, 7.02], [11.26, 5.46, 9.82], [2.56, 4.69, 0.82], [3.49, 9.39, 8.53], [5.31, 3.59, 4.53], [7.2, 8.62, 4.66], [0.81, 5.1, 7.24]], "Ta": [[4.0, 11.25, 8.19], [11.03, 10.47, 3.37], [11.28, 7.3, 10.49], [7.29, 7.79, 8.77], [4.52, 2.09, 5.61], [6.2, 5.22, 4.8], [7.76, 4.33, 7.89], [8.1, 2.4, 0.92], [10.83, 3.88, 8.33], [4.28, 3.29, 8.64], [10.8, 6.02, 5.87], [3.42, 9.22, 10.5], [2.04, 1.66, 10.24], [8.72, 9.69, 0.19], [6.64, 8.29, 2.88], [2.97, 6.71, 4.5]], "Ti": [[3.07, 6.45, 1.12], [8.84, 9.28, 5.62], [0.94, 4.46, 11.25], [0.84, 10.35, 0.69]]}}, "density": {"method": "The volume that VASP's r²SCAN+rVV10 gave after the learned potential's quench.", "known_error": "It was 4% from the measured density (root mean square) in 45 oxide glasses and dense films.", "g_per_cm3": 7.45}, "thermal_conductivity": {"method": "Calculated by the harmonic theory of Allen and Feldman, in r²SCAN+rVV10 without spin, by our plane-wave PAW DFT code. That relaxed the cell's atoms again at its volume, to 0.003 eV/Å, and found its force constants by perturbation theory, at 500 eV and Γ. They were interpolated to 4×4×4 wavevectors, with the long-ranged forces of the Born charges. A mode's diffusivity sums its couplings to the others by the heat flux, and we gave that sum's delta function a Gaussian's standard deviation of 1 meV, which is four spacings of the lower half of the modes. The modes have Bose–Einstein statistics, and the structure is frozen at every temperature. Anharmonicity, the long free paths of sound waves, any electrons' heat and a film's interfaces are left out.", "known_error": "It usually reads low, and it failed its check on films. For about 55 bulk oxide glasses at room temperature, it gave a median 0.8 of the measured value, and 0.65 to 1.1 for eight in ten. About a quarter of those were measured as diffusivities, which we multiplied by our own heat capacities. For 19 oxide and nitride films the median was 0.8 too, but that range was 0.5 to 1.6, and it predicted the changes between one laboratory's films no better than assuming none. In–Zn and In–Ga–Zn oxides read 0.45 to 0.75, and no oxide of Hf or Zr could be checked. Other temperatures are nearly unchecked, and the cold values can be much lower still, as Si₃N₄'s was at 100 K.", "cautions": ["Some of these results are doubtful; see the notes after them."], "at_300_k_w_per_m_k": 0.615, "along_x_y_and_z_at_300_k_w_per_m_k": [0.665, 0.593, 0.588], "by_temperature_w_per_m_k": {"100 K": 0.316, "150 K": 0.427, "200 K": 0.509, "250 K": 0.57, "300 K": 0.615, "400 K": 0.673, "500 K": 0.707, "600 K": 0.728}, "notes_on_the_results": {"cautions": ["In this cell, some interpolated modes away from Γ are imaginary, and are left out."]}}, "dielectric_response": {"method": "Perturbation theory in r²SCAN+rVV10 by our DFT code, on a shifted 2×2×2 mesh, with the ions' part from the harmonic modes at Γ. One soft mode can dominate that part in a cell.", "known_error": "These weren't themselves checked against measurements. In 356 oxide cells both constants were a median 2% above those of a method in VASP, whose static constant erred by about 25% against measured oxides. That one was 1.6 to 1.8 times too high for five of nine films with much La or Zr, and only 0.4 to 0.6 of the four highest measured constants, those of Nb₂O₅, SrTa₂O₆, LaLuO₃ and a bismuth borate.", "electronic_dielectric_constant": 4.66, "static_dielectric_constant": 23.1, "mean_born_charges_e": {"Bi": 4.44, "Nb": 5.82, "O": -2.51, "Ta": 5.81, "Ti": 5.39}}, "run_times": ["r²SCAN+rVV10 relaxation, perturbation theory with a field and Allen–Feldman sums in our DFT code (100 atoms): 667 s on 16 vCPUs (AMD EPYC)."]}